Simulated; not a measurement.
{"formula": "TlMo2O2Cl7", "space_group": "P-1", "property": "Bader charges", "method": {"name": "r²SCAN+U+rVV10 (U = 2.7 eV on Mo), with Bader's analysis of the density", "program": "our DFT code", "known_error": "In our tests on over 100 crystals, our DFT code's and VASP's mean charges of an element differed by 0.01 e in the median, and by about 0.3 e at most, in perchlorates, where our DFT code's match a calculation with all the electrons."}, "notes": ["Sites are numbered by element in the order of the structure's list, and are given only where an element's atoms differ by 0.05 e or more.", "A Bader charge is not an oxidation state: in a salt it's usually smaller, and in an alloy it also counts how the atoms share the space.", "Our own script averages the atoms' charges, and gives any maximum of the density on a bond between two like atoms of a non-metal or metalloid to those atoms.", "The values leave out spin–orbit coupling.", "The remaining notes are on the crystal's structure and ground state.", "r²SCAN+U+rVV10 can choose the wrong magnetic order, or give one to a crystal that really has none.", "A U can give moments to a compound with one d electron that really has none, as it does the metal SrVO₃, and VO₂, whose ions really pair."], "caution": "The crystal's structure or ground state is in some doubt; see the notes after the results.", "structure": {"cell": {"a": 6.85, "b": 9.116, "c": 9.927, "alpha": 105.28, "beta": 90.28, "gamma": 107.77}, "sites": [["Tl", "2i", 0.2298, 0.2592, 0.4366], ["Mo", "2i", 0.218, 0.6414, 0.2885], ["Mo", "2i", 0.3609, 0.1288, 0.9066], ["O", "2i", 0.0057, 0.4886, 0.231], ["O", "2i", 0.243, 0.2651, 0.9404], ["Cl", "2i", 0.0785, 0.8564, 0.3438], ["Cl", "2i", 0.0908, 0.8898, 0.845], ["Cl", "2i", 0.2483, 0.6604, 0.5291], ["Cl", "2i", 0.2821, 0.6876, 0.054], ["Cl", "2i", 0.4104, 0.0982, 0.1349], ["Cl", "2i", 0.417, 0.092, 0.6635], ["Cl", "2i", 0.4724, 0.5106, 0.2618]], "relaxed_in": "r²SCAN+U+rVV10 (U = 2.7 eV on Mo)", "starting_structure": "a calculated one from the Materials Project"}, "values": {"mean_charges_e": {"Tl": 0.8, "Mo": 2.25, "O": -0.69, "Cl": -0.56}, "charges_of_unlike_sites_e": {"Cl1": -0.58, "Cl2": -0.52, "Cl3": -0.56, "Cl4": -0.52, "Cl5": -0.58, "Cl6": -0.59, "Cl7": -0.57}, "mean_basin_volumes_Å3": {"Tl": 29.9, "Mo": 11.6, "O": 18.0, "Cl": 27.8}}, "ground_state": {"method": "r²SCAN+U+rVV10", "program": "our DFT code", "energy_above_hull_meV_per_atom": 30, "magnetic_order": "antiferromagnetic"}, "notes_on_the_results": {"notes": ["The remaining notes are on the crystal's structure and ground state.", "The gap in r²SCAN+U+rVV10 may be too narrow, but a U on Mo or W can also open a gap in a crystal that is really a metal."]}, "run_times": {"this_property": ["Our DFT code, r²SCAN+U+rVV10 single point with Bader charges (24 atoms, 72 k-points, spin-polarised): 2.5 min on 16 vCPUs (AMD EPYC)."]}}